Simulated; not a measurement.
{"kind": "a ferroelectric domain wall in a random alloy", "material": "Zn₀.₅₈₃Mg₀.₄₁₇O", "phase": "wurtzite (P6₃mc), whose non-polar parent has flat hexagonal layers. That phase is assumed, and needn't be the stable one, nor switch in practice", "condition": "on its own relaxed lattice", "wall": "180° wall on (10-10), the zigzag inversion boundary IDB*", "method": "Plane-wave PAW DFT at 0 K, with no applied field and no zero-point energy, in the DFT code, whose builds are named with the runs below. The main method is r²SCAN+rVV10, on whose forces the structures were relaxed. The periodic cell has 216 sites and two walls, and is 25 Å long. It holds one random arrangement (number 3), with the guests spread evenly over the planes, and its lattice is the single domain's, relaxed in the host's shape. The wall's energy is the mean of four walls, from two cells in which the domains have changed places, so that the alloy's local preference for either domain cancels. One wall was then put at four places, 2.8 Å apart, which climbing elastic bands join, with the wall held flat, so that all the rows of atoms in one plane reverse together. A wall that moves row by row meets lower barriers. The learned potential PET-MAD proposed starts and steps. It relaxed 6 shaken copies of each single domain, 11 of each place of the wall and several starting paths for each band, and DFT tried the lowest. A copy of a single domain in which a row had reversed wasn't counted, though in a rich alloy one can be lower. The values in r²SCAN, PBEsol, LDA and HSE06 are single points on the main method's structures, stretched as each one's lattice of the pure host is, which tend to agree better than separate relaxations would. In a rich alloy the pure host's stretch leaves the other methods under stress. The DFT code's energies are on a shifted 2×2×1 k-mesh, at a cutoff of 540 eV (510 in HSE06). Its search for lower electronic states was on for each of those points, which were closed shells, without spin.", "numerical_checks": "One arrangement in a small cell is only a sample. Along one series of AlScN the wall's energy strayed from a smooth trend by up to about 20%. Barriers hold only for the cell that is named, since in AlN eight lone defects' effects on one changed by 100% of their mean size, on average, in a cell of twice the area.", "series": ["The 180° wall on (10-10), the zigzag inversion boundary IDB*, in ZnO alloyed with Mg, in arrangement 3, changing the share of its Zn that is replaced", "The 180° wall on (10-10), the zigzag inversion boundary IDB*, in ZnO with about 42% of its Zn replaced, in arrangement 3, changing the guests"], "lab_check": "No measured barrier or binding energy was found, nor any directly measured wall energy, so those are unchecked. The main method met five of six marks on walls' structure and gap, which were set beforehand. At GaN's (10-10) wall one domain's Ga layers lie 7.5 pm along c from the other's N layers, against a measured 8 ± 1 (7% less), and the wall expands by 4.7 pm, against 0 ± 4, which is the miss (1.7% of the planes' spacing; Labat et al., doi:10.1021/acsnano.5b03857). That plane is lower than (11-20), as is seen. The gap there is unchanged within 0.4%, where luminescence suggests a fall of 0.55% (arXiv:1607.04036). That met its mark only barely, so small changes of a gap shouldn't be trusted. In GaN with 31% Sc, the steps between facing columns are 2% larger for the metals, and 15% smaller for N, than those imaged in a film that its authors modelled at that share (arXiv:2312.08645).", "wall_energy_mJ_per_m2": {"r²SCAN+rVV10": 162, "r²SCAN": 149, "PBEsol": 147, "LDA": 170, "HSE06": 132}, "mean_barrier_of_the_three_steps_in_both_directions_mJ_per_m2": {"r²SCAN+rVV10": 225, "r²SCAN": 222, "PBEsol": 214, "LDA": 237, "HSE06": 218}, "agreement": "The methods agree on the sign of the wall's energy, and span 22% of the largest value. The methods agree on the sign of the mean barrier to one step of the wall, and span 10% of the largest value.", "frame": "The wall lies in the xy plane, with the domain A above it and B below, and a step moves it upwards, so that B grows. From the non-polar parent, A's cations are shifted against its anions towards +x, and B's towards −x, and at a 90° wall both towards +z as well. A row is a line of atoms along x.", "steps": [{"band": 1, "cations_in_the_rows_that_reverse": {"Mg": 5, "Zn": 7}, "barrier_upwards_and_downwards_eV": {"r²SCAN+rVV10": [1.299, 1.319], "r²SCAN": [1.278, 1.299], "PBEsol": [1.231, 1.243], "LDA": [1.334, 1.335], "HSE06": [1.264, 1.277]}}, {"band": 2, "cations_in_the_rows_that_reverse": {"Mg": 5, "Zn": 7}, "barrier_upwards_and_downwards_eV": {"r²SCAN+rVV10": [1.476, 1.474], "r²SCAN": [1.461, 1.459], "PBEsol": [1.402, 1.407], "LDA": [1.511, 1.524], "HSE06": [1.455, 1.453]}}, {"band": 3, "cations_in_the_rows_that_reverse": {"Zn": 7, "Mg": 5}, "barrier_upwards_and_downwards_eV": {"r²SCAN+rVV10": [1.452, 1.436], "r²SCAN": [1.439, 1.423], "PBEsol": [1.395, 1.386], "LDA": [1.514, 1.507], "HSE06": [1.427, 1.415]}}], "in_r²SCAN+rVV10": {"lattice_Å": {"a": 3.242, "c": 5.147}, "shift_between_the_domains_as_a_share_of_the_pure_host's": 0.954, "wall's_area_in_the_cell_Å2": 100.1, "pure_host's_wall_energy_mJ_per_m2": 185, "bonds_and_charges": {"about": "An ion's neighbours are the counter-ions within 1.27 times the mean of its three shortest bonds.", "in_a_single_domain": {"Mg": {"ions_by_number_of_neighbours": {"4": 45}, "shortest_mean_longest_bond_Å": [1.948, 1.961, 1.975], "least_and_most_Bader_charge": [1.73, 1.74]}, "O": {"least_and_most_Bader_charge": [-1.72, -1.3]}, "Zn": {"ions_by_number_of_neighbours": {"4": 63}, "shortest_mean_longest_bond_Å": [1.958, 1.973, 1.988], "least_and_most_Bader_charge": [1.26, 1.28]}}, "within_2.9_Å_of_the_walls": {"Mg": {"ions_by_number_of_neighbours": {"4": 20}, "shortest_mean_longest_bond_Å": [1.935, 1.957, 2.004], "least_and_most_Bader_charge": [1.73, 1.74]}, "O": {"least_and_most_Bader_charge": [-1.62, -1.3]}, "Zn": {"ions_by_number_of_neighbours": {"4": 28}, "shortest_mean_longest_bond_Å": [1.943, 1.973, 2.048], "least_and_most_Bader_charge": [1.27, 1.29]}}}}, "gap_on_the_k-mesh,_which_misses_Γ,_in_a_single_domain_and_with_the_walls_eV": {"r²SCAN+rVV10": [2.87, 2.88], "HSE06": [4.08, 4.09]}, "structure_in_r²SCAN+rVV10": {"about": "The atoms within 2.9 Å of the plane where the domains were joined, in Å.", "cell": [[10.294, 0.0, 0.0], [0.0, 9.727, 0.0], [0.002, 1.644, 25.384]], "atoms": ["Mg -0.237 6.458 -1.883", "O 2.901 6.482 -1.883", "Mg -0.244 0.017 -1.887", "O 2.892 -0.007 -1.905", "Zn -0.265 3.216 -1.864", "O 2.941 3.228 -1.911", "Zn 4.885 6.495 -1.875", "O 8.090 6.483 -1.901", "Zn 4.876 -0.031 -1.898", "O 8.082 -0.009 -1.905", "Mg 4.902 3.256 -1.895", "O 8.040 3.230 -1.915", "Zn 2.310 8.107 -0.980", "O 0.267 8.102 -0.964", "Mg 2.371 1.626 -0.966", "O 0.370 1.610 -0.968", "Zn 2.359 4.828 -0.973", "O 0.326 4.844 -0.962", "Mg 7.507 8.100 -0.972", "O 5.511 8.104 -0.971", "Zn 7.472 1.601 -0.997", "O 5.424 1.616 -0.975", "Zn 7.501 4.865 -0.991", "O 5.467 4.867 -0.978", "Mg 0.372 8.110 0.995", "O 2.367 8.104 0.989", "Mg 0.377 1.625 0.992", "O 2.382 1.615 0.991", "Zn 0.380 4.851 1.006", "O 2.418 4.867 0.990", "Zn 5.562 8.097 0.999", "O 7.597 8.091 0.983", "Zn 5.522 1.622 0.984", "O 7.561 1.611 0.966", "Zn 5.513 4.859 0.979", "O 7.543 4.861 0.972", "Zn 2.984 9.723 1.894", "O -0.218 9.734 1.900", "Zn 2.973 3.228 1.905", "O -0.189 3.233 1.921", "Mg 2.986 6.498 1.890", "O -0.202 6.482 1.906", "Mg 8.110 9.724 1.908", "O 4.971 9.718 1.911", "Zn 8.122 3.245 1.884", "O 4.957 3.238 1.910", "Mg 8.124 6.457 1.904", "O 4.953 6.486 1.911"]}, "run_times": ["r²SCAN+rVV10 relaxation of the unit cell, with starts or steps proposed by the learned potential PET-MAD, and its Berry phases (4 atoms): 22 s on 8 vCPUs (AMD EPYC).", "r²SCAN+rVV10 relaxations and elastic bands of a clean wall in the DFT code, with starts or steps proposed by the learned potential PET-MAD (36 atoms): 310 s on 8 vCPUs (AMD EPYC).", "r²SCAN+rVV10 single points, with a search for lower electronic states (36 atoms): 49 s on 8 vCPUs (AMD EPYC).", "r²SCAN+rVV10 relaxations of the alloy's two single domains, in the DFT code, with starts or steps proposed by the learned potential PET-MAD (216 atoms): 282 s on 16 vCPUs (Intel Xeon).", "r²SCAN+rVV10 relaxations of the alloy with the wall at one place, in the DFT code, with starts or steps proposed by the learned potential PET-MAD, 5 runs (216 atoms): 200 to 249 s each on 16 vCPUs (AMD EPYC, Intel Xeon).", "r²SCAN+rVV10 elastic bands of one step of the wall, in the DFT code, with starts or steps proposed by the learned potential PET-MAD, 3 runs (216 atoms): 1,408 to 2,037 s each on 16 vCPUs (AMD EPYC).", "r²SCAN+rVV10 elastic band in the DFT code, repeated with more images, with starts or steps proposed by the learned potential PET-MAD (216 atoms): 1,869 s on 16 vCPUs (AMD EPYC).", "r²SCAN+rVV10 single points, with a search for lower electronic states (216 atoms): 1,465 s on 16 vCPUs (Intel Xeon).", "r²SCAN relaxation of the unit cell, with starts or steps proposed by the learned potential PET-MAD, and its Berry phases (4 atoms): 23 s on 8 vCPUs (AMD EPYC).", "r²SCAN single points, with a search for lower electronic states (216 atoms): 662 s on 16 vCPUs (AMD EPYC).", "PBEsol relaxation of the unit cell, with starts or steps proposed by the learned potential PET-MAD, and its Berry phases (4 atoms): 19 s on 8 vCPUs (AMD EPYC).", "PBEsol single points, with a search for lower electronic states (216 atoms): 399 s on 16 vCPUs (AMD EPYC).", "LDA relaxation of the unit cell, with starts or steps proposed by the learned potential PET-MAD, and its Berry phases (4 atoms): 22 s on 8 vCPUs (AMD EPYC).", "LDA single points, with a search for lower electronic states (216 atoms): 1,206 s on 16 vCPUs (Intel Xeon).", "HSE06 relaxation of the unit cell, with starts or steps proposed by the learned potential PET-MAD (4 atoms): 25 s on 8 vCPUs (AMD EPYC).", "HSE06 single points, with a search for lower electronic states (216 atoms): 10,247 s on 32 vCPUs (Intel Xeon)."]}